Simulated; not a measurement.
{"formula": "BiIn2Se4", "space_group": "P4/nnc", "property": "band gap under pressure", "method": {"name": "r²SCAN+rVV10, from cells of slightly less and more volume with the shape and atoms relaxed, at 0 K", "program": "dft", "known_error": "In our tests of r²SCAN on nine mostly stiff crystals without moments, the gap's dE/d ln V was on average 1.0 eV from the measured one and its dE/dP 7 meV per GPa, though a soft crystal's error per GPa can be many times that."}, "notes": ["The slopes leave out spin–orbit coupling, which can change them.", "The remaining notes are on the crystal's structure and ground state.", "Without spin–orbit coupling, the gap in r²SCAN+rVV10 of a compound of Pb, Bi or Po can be far wider than the real one, as it is in PbTe and Bi₂Te₃.", "With spin–orbit coupling a gap in r²SCAN+rVV10 is usually too narrow, so it needn't be nearer the real one than the gap without."], "caution": "Some of these results are doubtful; see the notes after them.", "values": {"gap_slope_with_pressure_meV_per_GPa": null, "gap_slope_with_log_volume_eV": null, "least_direct_gap_slope_with_log_volume_eV": -0.57, "hydrostatic_bulk_modulus_GPa": 21.1}, "structure": {"origin_choice": 2, "cell": {"a": 7.837, "c": 13.611}, "sites": [["Bi", "4e", 0.25, 0.25, 0.1322], ["In", "4c", 0.25, 0.75, 0.75], ["In", "4d", 0.25, 0.75, 0], ["Se", "16k", 0.064, 0.5789, 0.1257]], "relaxed_in": "r²SCAN+rVV10", "starting_structure": "a guess, made by putting other elements into another crystal's structure, and relaxing or resizing it with learned potentials"}, "ground_state": {"method": "r²SCAN+rVV10", "program": "dft", "energy_above_hull_meV_per_atom": 0, "band_gap_eV": 1.95, "band_gap_with_spin_orbit_eV": 1.49, "magnetic_order": "none"}, "notes_on_the_results": {"notes": ["With 2% less and more volume (steps of 0.02 in ln V), and the shape and atoms relaxed, the pressure changes by +0.45 and −0.40 GPa, which is a bulk modulus of 21.1 GPa. Each 1% of volume changes a by 0.41% and c by 0.18%.", "The r²SCAN+rVV10 gap changes by −16 meV when squeezed and by 0 meV when stretched. Those make no single slope. The squeezed side alone gives a dE/d ln V of 0.80 eV and the stretched side −0.02, and neither counts as a result.", "The least direct gap changes by +11 meV when squeezed and by −12 meV when stretched, so its dE/d ln V is −0.57 eV and its dE/dP is 27.1 meV per GPa.", "A slope of under 1 eV in the volume is within the method's error, so even its sign is unsure.", "The remaining notes are on the crystal's structure and ground state.", "The ground state's band edges weren't searched for again with spin–orbit coupling, so its gap with that may be too wide."]}, "run_times": {"this_property": ["r²SCAN+rVV10 relaxation in a fixed cell, 5 runs (28 atoms, 75 k-points): from 32 s to 42 s (both of those: 3 steps) on 16 vCPUs (AMD EPYC), summing to 3.1 min.", "r²SCAN+rVV10 single point with band energies, 3 runs (28 atoms, 18 k-points, bands at 24 k-points): 19 to 22 s each on 16 vCPUs (AMD EPYC), summing to 60 s.", "Together these used 66 vCPU-minutes."]}}